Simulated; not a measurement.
{"material": "amorphous SiO₂/largely crystalline HfO₂ with an oxide layer of 75% Mo and 25% Tc", "family": "dipole layers between amorphous silica and largely crystalline hafnia", "design": {"dopant": "Tc", "codopant": "Mo", "share": 75}, "added_cations_1e14_per_cm2": {"Mo": 5.44, "Tc": 1.81}, "method": "Learned potentials made this structure. NEP89 quenched the two films, and PET-MAD relaxed them, and then, with every mass set to 25 u, melted the middle of the stack at 5000 K, held it at 3200 K for 4.5 ps, cooled it to 1400 K in 9 ps and then to 100 K, and relaxed it. r²SCAN at 500 eV (PAW, Γ point, dipole correction) then relaxed it for up to 12 steps, towards 0.12 eV/Å. Atoms tagged 0 stayed where the potentials put them, and those tagged 2 moved as one body. The undoped stacks' and crystalline oxides' values were calculated beforehand in the DFT code, with the same PAW files. A threshold shift is the vacuum step of a blank, which is the same stack with a layer of HfO₂, less this stack's. In trials with Tc alone, no chain of bonds joined the silica to the hafnia in 8 of 11 cells. The shift of such a cell is that of two separate faces with the oxide between them, and not of a bonded gate stack.", "check_against_measurements": "This method missed its check: for six elements, differences between mean shifts were 0.32 V off, where 0.25 was allowed and predicting no change gives 0.44. That supports a large change's direction, and not its size. The other quantities are unchecked. No measured shift was compared for Mo. No measured shift was compared for Tc.", "limits": "There is no silicon channel, gate metal or fixed charge, and the layer was put at the interface by hand. The potentials have no explicit long-range electrostatics. PET-MAD's energies favour large dipoles more than r²SCAN's do, so it probably exaggerates differences between layers. The slab's free faces can set its gap. The melt's height is fixed by an assumed volume for each oxide, which the added thickness mostly repeats.", "note": "This is one small glass. Its step scatters from glass to glass by 0.6 to 1.2 V, depending on the layer, so only the mean of many is a prediction. A state's shares are as the DFT code divides it among the atoms, and another division would give other shares.", "zero_of_the_shifts": "The blank only adds HfO₂ to HfO₂, which should shift nothing, yet its vacuum step lies 0.26 ± 0.05 V from that of the stack with no layer, for an unknown cause. So the zero of these shifts is unsure by about that much, and those from the blank were mostly more negative than the measured ones.", "r2SCAN": {"vacuum_step_hafnia_less_silica_eV": -1.167, "slab_gap_eV": 1.282, "highest_filled_state_shares": {"O": 0.92, "Si": 0.0, "Hf": 0.07, "Mo": 0.01, "Tc": 0.0}, "lowest_empty_state_shares": {"O": 0.46, "Si": 0.01, "Hf": 0.0, "Mo": 0.07, "Tc": 0.45}, "threshold_shift_V": 0.14, "largest_force_left_eV_per_angstrom": 1.095, "dopants": {"Mo": {"effective_coordination_number": 4.05, "oxygen_bond_angstrom": 1.791, "share_of_its_oxygens_on_Si": 0.08, "share_of_its_oxygens_on_Hf": 0.46}, "Tc": {"effective_coordination_number": 4.0, "oxygen_bond_angstrom": 1.734, "share_of_its_oxygens_on_Si": 0.22, "share_of_its_oxygens_on_Hf": 0.11}}, "Si_O_Si_bridges": 46, "oxygens_on_one_Si": 4, "O_O_bonds": 0}, "structure_from_the_learned_potentials": {"cell_angstrom": [10.5, 10.5, 31.0], "elements": "O Si O Si O O O O O O Si O Si O O O O Si O Si O O O Si O O Si O O O O Si Si Si O O Si O Si O O O O O O O Si Si Si O Si O Si Si O Si O O O O Si O Si Si O O O O O O Si O O Hf O O O O O O O Hf O O Hf O O Hf Hf Hf Hf O O O O O Hf O O O O O Hf O Hf Hf Hf O Hf O Hf Hf O O O Hf O Hf Hf O O O O Hf O O O O O O Hf O O Hf O O Hf O O Hf Hf O O O O O Mo O O Tc O Mo O O Mo Mo O Mo Tc O O O O O O O O O O O O O O O Mo O O", "tags": "100011000101101101011011100110011111000111001110001001111000010000000100112112122211122211122211212112212121122112112112212212222112221121122211111111111111111111111111111111111", "positions_angstrom": [[1.489, 3.55, 9.738], [8.499, 0.38, 6.342], [6.005, 5.307, 7.934], [9.253, 5.872, 6.877], [6.65, 0.734, 12.74], [6.909, 3.832, 9.95], [2.183, 1.842, 8.122], [8.112, 10.235, 7.785], [0.698, 2.908, 6.202], [6.24, 8.872, 9.054], [9.8, 2.844, 7.049], [9.928, 5.572, 10.285], [1.017, 2.061, 9.199], [5.594, 0.103, 7.315], [2.153, 2.684, 14.164], [8.903, 0.625, 11.367], [1.512, 9.627, 7.791], [6.389, 8.059, 10.451], [10.091, 1.973, 8.386], [9.2, 6.932, 9.742], [4.297, 3.858, 9.587], [7.318, 10.379, 5.33], [6.737, 0.738, 9.904], [2.905, 4.127, 10.381], [7.034, 9.12, 11.504], [7.854, 5.862, 6.044], [1.434, 7.113, 6.027], [0.332, 9.613, 12.272], [2.849, 8.353, 9.706], [1.994, 0.681, 5.762], [9.397, 4.352, 7.415], [0.49, 8.07, 11.77], [0.008, 0.567, 11.615], [1.506, 3.071, 12.719], [10.18, 6.842, 12.527], [6.635, 4.116, 15.125], [5.011, 2.874, 6.127], [5.503, 6.865, 5.826], [4.252, 7.87, 5.834], [7.636, 6.996, 10.262], [2.096, 7.709, 11.938], [0.883, 0.858, 10.267], [9.069, 6.907, 8.14], [4.816, 9.271, 5.118], [10.225, 8.098, 10.289], [2.912, 5.744, 10.539], [7.079, 4.312, 11.493], [2.5, 8.381, 8.183], [2.096, 2.129, 6.518], [8.59, 2.023, 6.319], [3.266, 7.3, 10.857], [5.71, 4.23, 5.546], [5.738, 3.947, 8.81], [9.975, 5.329, 11.905], [8.581, 4.512, 12.089], [7.341, 0.203, 11.359], [0.648, 4.432, 12.552], [1.685, 7.072, 7.647], [0.053, 6.23, 5.909], [9.991, 10.393, 6.036], [1.025, 9.971, 6.261], [6.172, 5.565, 11.961], [6.66, 10.376, 8.497], [6.28, 5.552, 6.333], [3.852, 8.416, 7.301], [5.303, 1.534, 5.245], [3.381, 3.003, 6.093], [5.571, 2.79, 7.671], [1.128, 8.597, 5.432], [0.461, 1.836, 12.513], [5.718, 0.02, 5.692], [2.946, 6.941, 5.342], [1.008, 7.96, 22.12], [4.366, 4.11, 20.35], [6.314, 9.284, 24.062], [10.216, 7.801, 19.835], [1.079, 5.367, 22.233], [6.312, 4.037, 24.063], [9.89, 5.396, 20.306], [8.065, 3.711, 25.874], [8.064, 8.963, 25.875], [4.562, 5.152, 24.357], [0.622, 4.24, 15.722], [1.347, 8.431, 17.377], [0.908, 9.339, 20.549], [9.813, 9.286, 24.058], [1.071, 1.269, 25.822], [8.063, 10.4, 24.348], [9.726, 1.535, 21.762], [2.906, 1.554, 21.841], [1.311, 6.658, 18.567], [9.816, 1.311, 23.867], [4.565, 1.269, 25.821], [2.81, 4.039, 24.064], [6.769, 0.76, 20.085], [6.242, 9.262, 14.75], [4.564, 10.399, 24.349], [4.464, 7.877, 22.122], [1.061, 3.709, 25.882], [7.878, 0.197, 22.262], [2.895, 0.153, 13.228], [6.313, 6.562, 23.872], [2.813, 7.815, 25.453], [4.485, 2.865, 22.044], [2.812, 2.562, 25.449], [1.012, 4.021, 20.641], [9.814, 2.565, 25.45], [2.597, 5.472, 20.159], [8.129, 4.209, 20.661], [1.059, 8.962, 25.876], [1.063, 5.15, 24.356], [9.836, 6.809, 21.792], [6.384, 3.344, 12.654], [2.816, 1.316, 23.861], [4.393, 0.181, 15.58], [2.818, 6.929, 21.689], [4.559, 3.709, 25.877], [6.222, 7.016, 21.73], [8.589, 7.085, 18.663], [9.816, 4.034, 24.063], [8.056, 1.272, 25.819], [1.008, 2.608, 22.073], [1.069, 6.522, 25.825], [1.062, 10.402, 24.348], [8.195, 8.034, 21.7], [2.818, 6.565, 23.869], [2.812, 9.29, 24.067], [9.813, 6.561, 23.872], [8.065, 6.521, 25.827], [4.732, 5.466, 21.823], [6.211, 1.758, 21.818], [6.311, 1.312, 23.863], [4.564, 8.959, 25.875], [6.314, 7.813, 25.454], [2.804, 2.801, 16.682], [2.727, 6.2, 17.223], [9.814, 7.818, 25.451], [2.762, 2.815, 20.199], [4.715, 2.003, 14.15], [6.311, 2.564, 25.447], [8.065, 5.151, 24.354], [4.563, 6.519, 25.831], [1.124, 4.351, 18.474], [6.294, 3.373, 20.358], [8.79, 8.322, 14.6], [8.056, 5.458, 22.253], [5.965, 0.687, 14.492], [7.098, 1.358, 15.508], [7.631, 7.481, 16.899], [5.911, 4.807, 13.776], [4.261, 4.916, 13.982], [0.866, 10.122, 17.262], [6.156, 8.759, 20.624], [9.617, 10.387, 20.572], [3.032, 1.066, 14.625], [7.614, 9.735, 20.495], [6.902, 6.438, 14.072], [4.505, 6.094, 17.592], [1.219, 3.342, 16.997], [4.543, 0.365, 22.133], [1.309, 0.132, 22.071], [9.706, 10.03, 17.038], [10.067, 6.33, 17.683], [7.3, 6.007, 19.817], [2.318, 7.993, 19.926], [4.776, 4.462, 18.342], [2.842, 3.302, 11.791], [9.737, 2.908, 20.229], [4.892, 7.561, 10.973], [5.378, 6.482, 16.142], [1.374, 0.108, 18.946], [8.058, 2.72, 22.11], [0.252, 1.951, 17.21], [4.902, 7.205, 18.824], [7.3, 7.826, 15.172], [8.137, 9.067, 18.938], [1.723, 0.286, 15.737]]}, "structure_after_r2SCAN": {"cell_angstrom": [10.5, 10.5, 31.0], "elements": "O Si O Si O O O O O O Si O Si O O O O Si O Si O O O Si O O Si O O O O Si Si Si O O Si O Si O O O O O O O Si Si Si O Si O Si Si O Si O O O O Si O Si Si O O O O O O Si O O Hf O O O O O O O Hf O O Hf O O Hf Hf Hf Hf O O O O O Hf O O O O O Hf O Hf Hf Hf O Hf O Hf Hf O O O Hf O Hf Hf O O O O Hf O O O O O O Hf O O Hf O O Hf O O Hf Hf O O O O O Mo O O Tc O Mo O O Mo Mo O Mo Tc O O O O O O O O O O O O O O O Mo O O", "tags": "100011000101101101011011100110011111000111001110001001111000010000000100112112122211122211122211212112212121122112112112212212222112221121122211111111111111111111111111111111111", "positions_angstrom": [[1.479, 3.614, 9.682], [8.499, 0.38, 6.342], [6.005, 5.307, 7.934], [9.253, 5.872, 6.877], [6.563, 0.984, 12.603], [6.816, 3.934, 10.068], [2.183, 1.842, 8.122], [8.112, 10.235, 7.785], [0.698, 2.908, 6.202], [6.214, 8.911, 9.09], [9.8, 2.844, 7.049], [9.885, 5.634, 10.305], [1.019, 2.105, 9.195], [5.594, 0.103, 7.315], [2.056, 3.063, 14.265], [8.903, 0.715, 11.403], [1.512, 9.627, 7.791], [6.376, 8.14, 10.506], [10.091, 1.973, 8.386], [9.194, 7.0, 9.739], [4.269, 3.886, 9.552], [7.318, 10.379, 5.33], [6.765, 0.803, 9.852], [2.886, 4.176, 10.354], [6.991, 9.244, 11.54], [7.854, 5.862, 6.044], [1.434, 7.113, 6.027], [0.324, 9.687, 12.26], [2.841, 8.386, 9.705], [1.994, 0.681, 5.762], [9.397, 4.352, 7.415], [0.473, 8.145, 11.764], [0.014, 0.662, 11.649], [1.483, 3.198, 12.75], [10.125, 6.947, 12.53], [5.8, 4.426, 15.248], [5.011, 2.874, 6.127], [5.503, 6.865, 5.826], [4.252, 7.87, 5.834], [7.649, 7.116, 10.285], [2.07, 7.756, 11.937], [0.892, 0.946, 10.306], [9.069, 6.907, 8.14], [4.816, 9.271, 5.118], [10.238, 8.156, 10.267], [2.918, 5.796, 10.519], [7.019, 4.482, 11.601], [2.5, 8.381, 8.183], [2.096, 2.129, 6.518], [8.59, 2.023, 6.319], [3.248, 7.347, 10.87], [5.71, 4.23, 5.546], [5.738, 3.947, 8.81], [9.926, 5.426, 11.925], [8.541, 4.603, 12.146], [7.337, 0.316, 11.326], [0.608, 4.536, 12.539], [1.685, 7.072, 7.647], [0.053, 6.23, 5.909], [9.991, 10.393, 6.036], [1.025, 9.971, 6.261], [6.231, 5.837, 12.029], [6.66, 10.376, 8.497], [6.28, 5.552, 6.333], [3.852, 8.416, 7.301], [5.303, 1.534, 5.245], [3.381, 3.003, 6.093], [5.571, 2.79, 7.671], [1.128, 8.597, 5.432], [0.484, 1.912, 12.571], [5.718, 0.02, 5.692], [2.946, 6.941, 5.342], [0.084, 9.336, 22.498], [3.412, 5.529, 20.667], [5.334, 10.67, 24.354], [9.386, 9.138, 20.236], [-0.008, 6.705, 22.469], [5.332, 5.423, 24.355], [8.752, 6.802, 20.463], [7.085, 5.097, 26.166], [7.084, 10.349, 26.166], [3.582, 6.538, 24.648], [-0.025, 5.599, 15.84], [0.791, 9.943, 17.872], [-0.018, 10.706, 20.948], [8.833, 10.672, 24.35], [0.091, 2.655, 26.113], [7.083, 11.786, 24.64], [8.741, 2.905, 22.045], [1.925, 2.955, 22.113], [0.602, 8.142, 18.866], [8.836, 2.697, 24.159], [3.585, 2.655, 26.113], [1.831, 5.424, 24.356], [5.888, 2.068, 20.318], [5.956, 9.743, 14.768], [3.585, 11.785, 24.641], [3.582, 9.266, 22.414], [0.082, 5.095, 26.173], [6.896, 1.538, 22.522], [2.422, 0.261, 13.928], [5.334, 7.948, 24.164], [1.833, 9.201, 25.745], [3.504, 4.227, 22.332], [1.833, 3.948, 25.74], [0.008, 5.398, 20.855], [8.834, 3.951, 25.741], [1.608, 6.92, 20.445], [7.082, 5.558, 20.986], [0.079, 10.348, 26.167], [0.083, 6.536, 24.648], [8.93, 8.154, 22.1], [6.236, 3.658, 12.816], [1.836, 2.701, 24.153], [4.343, 0.839, 15.774], [1.938, 8.35, 22.024], [3.579, 5.095, 26.169], [5.358, 8.373, 22.012], [7.802, 8.297, 19.076], [8.837, 5.42, 24.354], [7.076, 2.658, 26.11], [0.03, 3.994, 22.29], [0.09, 7.908, 26.117], [0.082, 11.788, 24.64], [7.283, 9.408, 21.99], [1.838, 7.951, 24.161], [1.832, 10.676, 24.358], [8.833, 7.947, 24.163], [7.085, 7.907, 26.119], [3.731, 6.85, 22.153], [5.229, 3.054, 22.076], [5.332, 2.698, 24.154], [3.585, 10.345, 26.166], [5.334, 9.199, 25.745], [2.317, 4.723, 16.986], [1.886, 7.547, 17.422], [8.834, 9.203, 25.742], [1.792, 4.272, 20.474], [4.421, 2.198, 13.877], [5.332, 3.95, 25.738], [7.085, 6.537, 24.646], [3.584, 7.905, 26.123], [0.184, 5.74, 18.676], [5.285, 4.668, 20.633], [8.244, 8.424, 15.069], [7.105, 6.828, 22.567], [5.801, 1.129, 14.306], [6.925, 1.959, 15.209], [6.763, 8.132, 17.266], [5.558, 5.192, 13.774], [3.919, 5.409, 13.577], [0.378, 11.654, 17.748], [5.235, 10.083, 20.838], [8.685, 11.755, 20.84], [2.852, 1.469, 14.976], [6.71, 11.035, 20.723], [6.352, 6.788, 14.303], [3.702, 7.534, 17.606], [0.656, 4.864, 17.18], [3.556, 1.736, 22.398], [0.294, 1.53, 22.446], [9.238, 11.534, 17.429], [9.364, 7.918, 17.986], [6.209, 7.405, 20.243], [1.491, 9.466, 20.327], [3.984, 6.196, 18.797], [2.791, 3.371, 11.775], [8.728, 4.303, 20.524], [4.865, 7.655, 11.009], [4.549, 7.447, 16.056], [0.671, 1.579, 19.496], [7.054, 4.074, 22.407], [0.017, 3.272, 17.36], [4.095, 9.001, 18.36], [6.657, 8.216, 15.482], [7.262, 10.266, 19.19], [1.658, 1.502, 16.387]]}, "run_times": ["melt and quench of 2 cells with the learned potential PET-MAD, 64 runs (177 atoms): 2,484 to 8,202 s each on 4 vCPUs (AMD EPYC, Intel Xeon).", "r²SCAN relaxation, 128 runs (177 atoms): 149 to 1,150 s each on 16 vCPUs (AMD EPYC, Intel Xeon).", "HSE06 single point, 4 runs (177 atoms): 838 to 1,922 s each on 16 vCPUs (AMD EPYC, Intel Xeon)."]}